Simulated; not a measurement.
{"formula": "Sc3RhGa3Sn2", "space_group": "P-62m", "property": "relaxed structure and formation energy", "method": {"name": "r²SCAN", "program": "dft", "known_error": "On alloys and other crystals with few anions or none in our tests, it missed measured formation enthalpies by 0.05 eV per atom and volumes by 1.5% on average. Its competing phases and elements may have used any of our builds. Put on one zero, their energies agreed within 0.13 meV per atom in nine of ten, but about one magnetic run in fifty ended in another state."}, "notes": ["A learned potential took the relaxation's first steps, and DFT finished it. No distortion of lower symmetry was looked for, except any that an order of spins or orbitals brings, so the crystal may be unstable against one.", "The values with spin–orbit coupling rest on a further run, with no atom moved. All the others leave it out.", "The hull is built from a list of measured and predicted phases of these elements, in the same method. Most of those were relaxed by a learned potential and then loosely by DFT, which in a few left the potential's cell as it was.", "In our tests the cohesive energies of 22 transition metals missed by 0.4 eV per atom on average, and a compound carries its elements' errors in proportion.", "The states at the Fermi level are averaged over about 0.1 eV.", "Our list of phases has no other structure of this formula, so none was compared.", "r²SCAN puts grey tin, the reference for Sn, about 0.1 eV per atom too far below white tin, the metal (against the real difference in Mehl et al., arXiv:2010.07168). So a metal's formation energy can be about 0.1 eV too high for each Sn atom, as our fit to measured intermetallics also finds, with a wide scatter. That changes its energy above the hull only where elemental Sn is a competing phase."], "values": {"formation_energy_eV_per_atom": -0.69, "energy_above_hull_meV_per_atom": 44, "cohesive_energy_eV_per_atom": 4.31, "band_gap_eV": 0.0, "states_at_fermi_level_per_eV_per_atom": 0.28, "unenhanced_sommerfeld_coefficient_mJ_per_K2_per_mol_of_atoms": 0.66, "density_g_per_cm3": 6.5, "volume_Å3_per_atom": 19.41, "magnetic_order": "none", "formation_energy_with_spin_orbit_eV_per_atom": -0.69, "band_gap_with_spin_orbit_eV": 0.0, "states_at_fermi_level_with_spin_orbit_per_eV_per_atom": 0.28, "dimensions_of_bonding": 3, "is_polar": false, "nearest_neighbours_Å": {"Rh–Ga": 2.61, "Sc–Rh": 2.71, "Ga–Sn": 2.77}, "neighbours": {"Sc": "1 Rh at 2.71 Å, 4 Sn at 2.99 Å and 6 Ga (4 at 3.13 and 2 at 3.39 Å)", "Rh": "6 Ga at 2.61 Å and 3 Sc at 2.71 Å", "Ga": "2 Rh at 2.61 Å, 2 Ga at 2.75 Å, 2 Sn at 2.77 Å and 6 Sc (4 at 3.13 and 2 at 3.39 Å)", "Sn": "3 Ga at 2.77 Å and 6 Sc at 2.99 Å"}, "shortest_distances_of_other_pairs_Å": {"Sc–Sc": 3.75}, "lowest_mixture_of_other_formulas": [{"formula": "Sc3RhGa5", "space_group": "P-62m", "share_of_atoms": 0.6, "formation_energy_eV_per_atom": -0.812, "structure_is_by_analogy": true}, {"formula": "ScSn2", "space_group": "I4_1/amd", "share_of_atoms": 0.267, "formation_energy_eV_per_atom": -0.473, "structure_is_from": "the Materials Project"}, {"formula": "ScRhSn", "space_group": "P-62m", "share_of_atoms": 0.133, "formation_energy_eV_per_atom": -0.903, "structure_is_by_analogy": true}], "energy_above_that_mixture_meV_per_atom": 44}, "structure": {"cell": {"a": 6.983, "c": 4.137}, "sites": [["Sc", "3f", 0.3875, 0, 0], ["Rh", "1a", 0, 0, 0], ["Ga", "3g", 0.7724, 0, 0.5], ["Sn", "2d", "1/3", "2/3", 0.5]], "relaxed_in": "r²SCAN", "before_relaxation": {"source": "a calculated one from the Alexandria database", "space_group": "P-62m", "cell": {"a": 7.027, "c": 4.151}, "sites": [["Sc", "3f", 0.3893, 0, 0], ["Rh", "1a", 0, 0, 0], ["Ga", "3g", 0.7708, 0, 0.5], ["Sn", "2d", "1/3", "2/3", 0.5]]}}, "notes_on_the_results": {"notes": ["The formation energy is relative to hcp Sc (ferromagnetic in r²SCAN, unlike the real metal; the moments lower that metal by about 40 meV per Sc atom), fcc Rh, α-Ga and grey Sn.", "No lower state came from starting with parallel spins."]}, "run_times": {"relaxation_and_ground_state": ["The learned potential PET-MAD, first guess at the structure, which DFT may not use (9 atoms): 12 s on 4 vCPUs (AMD EPYC).", "r²SCAN single point, 5 runs (9 atoms): from 10 s (225 k-points, light settings) to 17 s (225 k-points, spin-polarised, light settings) on 4 vCPUs (AMD EPYC), summing to 73 s.", "r²SCAN relaxation (9 atoms, 243 k-points, 5 steps): 19 s on 4 vCPUs (AMD EPYC).", "r²SCAN single point with band energies (9 atoms, 360 k-points, bands at 134 k-points): 11 s on 16 vCPUs (AMD EPYC).", "r²SCAN single point with density of states (9 atoms, 175 k-points, 1,400-point k-mesh for the density of states): 21 s on 4 vCPUs (AMD EPYC).", "r²SCAN+SOC single point with density of states (9 atoms, 175 k-points, 1,400-point k-mesh for the density of states): 29 s on 16 vCPUs (AMD EPYC).", "Together these used 19 vCPU-minutes."]}}